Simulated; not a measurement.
{"property": "core-level binding energies and their shifts (XPS)", "surface": "α-cristobalite SiO₂(101) with 4.9 single silanols per nm²", "species": "What this step leaves on the surface.", "step": "First ligand exchange, on α-cristobalite SiO₂(101) with 4.9 single silanols per nm²: YCp₃ binds at O–H and loses Cp as CpH", "equation": "O–H* + YCp₃ → O–Y(C₅H₅)₂* + CpH", "notation": "A star marks what is bound to the surface. Cp is cyclopentadienyl.", "molecules": ["YCp₃, tris(cyclopentadienyl)yttrium", "CpH, cyclopentadiene"], "structure_from": "r²SCAN+rVV10 in our DFT code relaxed it, after a search with a learned potential. In that functional the step's energy is -1.05 eV, where a negative one is downhill. That doesn't show that the step occurs, and the product may have lower forms.", "series": ["Core levels after a step on several surfaces: YCp₃ binds at X–H and loses Cp as CpH, changing the surface", "Core levels after a step on α-cristobalite SiO₂(101) with 4.9 single silanols per nm²: M(C₅H₅)₃ binds at O–H and loses Cp as CpH, changing the central atom M", "Core levels after a step on α-cristobalite SiO₂(101) with 4.9 single silanols per nm²: YL₃ binds at O–H and loses L as HL, changing the ligand L"], "slab": "The slab was cut from the bulk crystal, with two sheets of tetrahedra. Its lowest layers are held at the bulk's places, and their cut bonds are capped with H. Its top was annealed with the learned potential PET-MAD-S 1.6, and r²SCAN+rVV10 then chose among several forms. Here its cell has 64 O, 32 Si, 25 H, Y and 10 C in all, on 1.63 nm², which makes 0.61 of the added species per nm².", "definition": "A binding energy is the energy that takes one electron out of that atom's core shell, with the other electrons relaxed and the nuclei held, as in the main line of an X-ray photoelectron spectrum (XPS). It counts from the clean face's vacuum level, with the substrate's own lines held where they are on the clean face, as spectra are aligned in practice. A measured spectrum counts from the sample's Fermi level, and so lies several eV lower, so it's the distances between the lines here, the substrate's included, that compare with one. A shift is this line less the other, so that a positive one is a higher binding energy. Its initial-state part is the change in the depth of the shell's Kohn–Sham level without a hole, and its final-state part is the rest, which is negative where the hole is better screened. Satellites, multiplets and vibrations are left out.", "method": "Plane-wave PAW DFT in VASP 6.6.1, in r²SCAN, HSE06 and PBEsol, all on that one structure, with a cutoff of 450 eV, real-space projectors, Gaussian smearing of 0.05 eV, the Γ point, and the Coulomb kernel cut off across the vacuum. The PAW files are O, Si_GW, H, Y_sv and C. Each energy is the difference of two self-consistent total energies, with and without the hole (ΔSCF). The hole is spherical and has no spin, and the rest of the core is frozen. The runs have no spin. The electron leaves the slab. Our own classical correction turns the thin slab, with a hole in every cell, into a thick solid with one hole. It treats the hole as a charge in a layered dielectric (after Komsa and Pasquarello, Phys. Rev. Lett. 110, 095505, 2013), whose permittivity is the slab's own answer to a field in r²SCAN. With a hole the bands' fillings are held, with few or no empty bands, so VASP's warnings of too few bands and of their order are expected. The energy is minimised until a step gains under 3 meV, or for at most 16 steps (twice, if those still gain over 30), in PBEsol from the ground state's orbitals, and then in each other functional from the last one's. That aims at the state which grows out of the ground state, though where the hole pulls an empty level down, electrons can drift into it. Charges are Bader's, from critic2, and count the hole's own. They're only a rough guide to a shift, since a hole makes its atom's basin swell, and the border between two atoms of one element moves easily. So a species' gain of Bader electrons overstates what the hole draws from the slab, most of all where its atom is bonded to the surface. A bond here is a distance within about 0.4 Å of the sum of two covalent radii.", "scale": "The calculation gives only differences, so each functional is made to match one measured line of each element, which no shift depends on: Y 3d5/2 at 155.8 eV from the Fermi level in yttrium (as given by the X-Ray Data Booklet), with HSE06 made to match r²SCAN on YCp3 gas instead; C 1s at 290.84 eV in CH4 gas (as given by Wang and Chong, 2025); O 1s at 539.9 eV in H2O gas (as given by Ozaki et al., 2016); Si 2p3/2 at 107.1 eV in SiH4 gas (our estimate from the 107.3 eV that Ozaki et al., 2016 give for Si 2p, which we take for the doublet's centre). ", "known_errors": "Our lab check was on OH, water and small molecules on oxides, half of them on TiO₂. r²SCAN missed 14 measured shifts between two lines of one element in one sample by 0.30 eV on average, or 11% of their mean size (HSE06 by 0.31 eV and PBEsol by 0.29 eV), and by 1.1 at most, and had the right sign in 14 of the 14 of 0.2 eV or more. It missed 4 distances between lines of unlike elements by 0.34 eV on average, or 0.16% (HSE06 by 0.26 eV and PBEsol by 0.53 eV), and by 0.5 at most. That met our own marks. It had no case like this one, with such a species on this sort of substrate, so these values' errors may be larger. A transition metal's own line in a compound is less sure: r²SCAN missed 6 measured shifts of Ti, Cr, Fe and Co between gases by 0.45 eV on average, or 18% (HSE06 by 0.30 eV). The scale of Y is set in a metallic crystal, and carries over to other materials less well. On such scales r²SCAN's binding energies of gases were off from measurements by -0.1 to +0.1 eV for Sn, -1.2 to -0.3 eV for Ti, -1.1 to -0.3 eV for Cr, +0.3 to +0.4 eV for Fe and +0.2 to +0.9 eV for Co (at most 0.3%), and no other element was tested. A distance between such a line and another element's has that error too, and shifts between like compounds should be surer. On the molecules by which we chose the PAW files, r²SCAN's shifts differed on average from those of all-electron PySCF, whose whole core relaxes, by 0.01 eV for Y (1%; 3 molecules; 0.03 eV in the final-state part alone), 0.05 eV for C (1%; 10 molecules; 0.03 eV in the final-state part alone), 0.03 eV for O (2%; 8 molecules; 0.05 eV in the final-state part alone) and 0.18 eV for Si (7%; 6 molecules; 0.11 eV in the final-state part alone). In tests on a few insulators and semiconductors, a line moved by 0.03 eV on average and 0.16 at most with the holes twice as far apart, at the same coverage (21 holes, in PBEsol); by 0.03 eV on average and 0.10 at most with a thicker slab (9 holes, in PBEsol); by 0.01 eV on average and 0.08 at most with a finer k-mesh (15 holes, in PBEsol); by 0.03 eV on average and 0.13 at most with a cutoff of 600 eV and exact projectors (9 holes, in r²SCAN). Between our thin slabs of one compound, the distance of the substrate's own lines from each other varies by up to about 0.4 eV (0.7 in SrTiO₃). No shift of a surface species from a free molecule was checked against measurements, and such a one also has the error of the face's vacuum level. The lines are for this coverage, and include the field of the species in the other cells. In three PBEsol tests outside metals, a quarter of the coverage moved a line by 0.14 to 0.37 eV, or 14 to 27% of the species' change to the vacuum level. A line also depends on its structure: bonds 0.02 Å shorter moved one molecule's Hf 4f by 0.22 eV.", "substrate": {"about": "Its own lines are of a hole on one atom near the clean slab's middle, which is only 4 Å under its outermost atoms, moved by their initial-state shifts to the mean of that element's atoms there.", "binding_energy_eV": {"Si 2p3/2": {"r²SCAN": 108.64, "HSE06": 108.69, "PBEsol": 108.4}, "O 1s": {"r²SCAN": 537.97, "HSE06": 537.95, "PBEsol": 537.94}}, "electronic_permittivity_in_the_slab's_middle_in_r²SCAN": 2.2, "change_of_the_vacuum_level_from_the_clean_face's_in_r²SCAN_eV": -0.03}, "lines": [{"line": "Y 3d5/2", "atom": "Y1", "which_is": "Y in C10H10Y, bonded to 10 C, and to 2 O of the surface", "atoms_like_it_with_itself": 1, "bond_lengths_ang": {"C": "2.63 to 2.69", "surface O": [2.2, 2.44]}, "height_over_the_clean_face's_outermost_heavy_atom_ang": 1.4, "binding_energy_eV": {"r²SCAN": 162.35, "HSE06": 162.4, "PBEsol": 162.19}, "shifts": [{"from": "free YCp3's Y bonded to 15 C", "eV": {"r²SCAN": -0.31, "HSE06": -0.26, "PBEsol": -0.35}, "initial-state_part_in_r²SCAN_eV": -0.05, "final-state_part_in_r²SCAN_eV": -0.26}], "in_r²SCAN": {"bader_charge_without_and_with_the_hole_e": [2.05, 2.18], "species'_gain_of_bader_electrons_with_the_hole": 0.18, "correction_for_the_hole's_images_already_included_eV": 2.26}}, {"line": "C 1s", "atom": "C2", "which_is": "C in C10H10Y, bonded to H, 2 C and Y", "atoms_like_it_with_itself": 10, "bond_lengths_ang": {"H": [1.08], "C": [1.41, 1.41], "Y": [2.66]}, "height_over_the_clean_face's_outermost_heavy_atom_ang": 3.3, "binding_energy_eV": {"r²SCAN": 289.33, "HSE06": 289.4, "PBEsol": 289.41}, "shifts": [{"from": "free YCp3's C bonded to H, 2 C and Y", "eV": {"r²SCAN": -0.32, "HSE06": -0.31, "PBEsol": -0.35}, "initial-state_part_in_r²SCAN_eV": 0.12, "final-state_part_in_r²SCAN_eV": -0.44}], "in_r²SCAN": {"bader_charge_without_and_with_the_hole_e": [-0.13, -1.26], "species'_gain_of_bader_electrons_with_the_hole": 0.08, "range_of_the_like_atoms'_initial-state_shifts_from_this_one_eV": [-0.1, 0.03], "correction_for_the_hole's_images_already_included_eV": 2.31}}, {"line": "O 1s", "atom": "O3", "which_is": "surface O bonded to H and Si, and to Y of the species", "atoms_like_it_with_itself": 1, "bond_lengths_ang": {"H": [0.98], "Si": [1.67], "species Y": [2.44]}, "hydrogen_bonds": ["donated to O, 2.08 Å from the H"], "height_over_the_clean_face's_outermost_heavy_atom_ang": -0.1, "binding_energy_eV": {"r²SCAN": 539.04, "HSE06": 539.03, "PBEsol": 538.94}, "shifts": [{"from": "the substrate's own line", "eV": {"r²SCAN": 1.07, "HSE06": 1.08, "PBEsol": 0.99}, "initial-state_part_in_r²SCAN_eV": 0.99, "final-state_part_in_r²SCAN_eV": 0.08}], "in_r²SCAN": {"bader_charge_without_and_with_the_hole_e": [-1.5, -0.9], "correction_for_the_hole's_images_already_included_eV": 2.1}}, {"line": "O 1s", "atom": "O4", "which_is": "surface O bonded to Si, and to Y of the species", "atoms_like_it_with_itself": 1, "bond_lengths_ang": {"Si": [1.59], "species Y": [2.2]}, "hydrogen_bonds": ["accepted from O, 2.16 Å from the H"], "height_over_the_clean_face's_outermost_heavy_atom_ang": -0.3, "binding_energy_eV": {"r²SCAN": 535.82, "HSE06": 535.76, "PBEsol": 535.89}, "shifts": [{"from": "the substrate's own line", "eV": {"r²SCAN": -2.15, "HSE06": -2.19, "PBEsol": -2.05}, "initial-state_part_in_r²SCAN_eV": -1.43, "final-state_part_in_r²SCAN_eV": -0.72}], "in_r²SCAN": {"bader_charge_without_and_with_the_hole_e": [-1.55, -0.87], "correction_for_the_hole's_images_already_included_eV": 2.1}}], "agreement_of_the_functionals": {"shifts_whose_sign_they_agree_on": 4, "shifts_whose_sign_they_disagree_on": 0, "their_mean_span": "0.09 eV, or 9% of the shifts' mean size"}, "clean_face's_top_atoms'_binding_energies_in_r²SCAN_eV": ["O bonded to H and Si, 0.3 Å deep: 538.52", "O bonded to 2 Si, 1.3 Å deep: 538.13", "O bonded to 2 Si, 1.9 Å deep: 538.04", "O bonded to 2 Si, 2.9 Å deep: 537.98"], "structure": {"about": "In Å, with z along the outward normal. The atoms with lines are numbered, and the rest of the species and the slab's nearest atoms follow.", "cell_ang": [[12.857, 0.0, 0.0], [-2.052, 12.692, 0.0], [0.0, 0.0, 23.0]], "atoms": ["Y1 0.00 0.00 0.00", "C2 1.27 1.38 1.89", "O3 1.89 -0.09 -1.54", "O4 -1.35 0.17 -1.73", "C 0.83 -2.32 0.97", "C -0.09 -2.66 -0.05", "C -1.37 -2.25 0.35", "C -1.25 -1.64 1.63", "C 0.11 -1.70 2.01", "H 1.89 -2.53 0.97", "H 0.16 -3.17 -0.97", "H -2.28 -2.36 -0.21", "H -2.06 -1.23 2.22", "H 0.52 -1.34 2.94", "C -0.12 1.61 2.08", "C -0.59 2.38 0.99", "C 0.50 2.63 0.13", "C 1.65 2.01 0.69", "H 1.92 0.83 2.55", "H -0.70 1.27 2.92", "H -1.60 2.75 0.87", "H 0.49 3.22 -0.77", "H 2.64 2.03 0.27", "H 2.17 -1.03 -1.62", "Si -1.63 -0.61 -3.09", "Si 2.17 0.82 -2.90", "H -1.72 2.29 -1.52", "O 2.47 -3.08 -1.82", "O -2.02 3.21 -1.57", "O 2.40 -0.26 -4.08", "O -1.15 0.35 -4.35", "O 0.57 -4.16 -3.37", "O 0.85 1.70 -3.19", "O -0.81 -2.01 -3.25", "O 3.43 1.81 -2.75", "O -3.17 -1.08 -3.37", "O -0.31 5.04 -2.72", "Si -0.91 -3.56 -3.66", "H 3.39 -3.16 -1.51", "O -1.97 -4.38 -2.73", "Si -1.58 4.05 -2.89", "Si 2.14 -3.86 -3.23", "Si -0.31 1.72 -4.33", "O 4.56 -1.42 -3.21", "H -4.13 3.10 -1.45", "Si 3.44 -1.46 -4.37"]}, "run_times": ["the ground state of a slab in VASP, in PBEsol and then r²SCAN and then HSE06, with its answer to a field (132 atoms): 1,790 s on 16 vCPUs (Intel Xeon).", "a core hole of a slab in VASP, in PBEsol and then r²SCAN and then HSE06, 4 runs (132 atoms): 1,135 to 1,349 s each on 16 vCPUs (AMD EPYC, Intel Xeon)."]}